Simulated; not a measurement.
{"formula": "CaCu3Ga2", "space_group": "Cmcm", "property": "relaxed structure and formation energy", "method": {"name": "r²SCAN", "program": "dft", "known_error": "On alloys and other crystals with few anions or none in our tests, it missed measured formation enthalpies by 0.05 eV per atom and volumes by 1.5% on average. Its competing phases and elements may have used any of our builds. Put on one zero, their energies agreed within 0.13 meV per atom in nine of ten, but about one magnetic run in fifty ended in another state."}, "notes": ["A learned potential took the relaxation's first steps, and DFT finished it. No distortion of lower symmetry was looked for, except any that an order of spins or orbitals brings, so the crystal may be unstable against one.", "The hull is built from a list of measured and predicted phases of these elements, in the same method. Most of those were relaxed by a learned potential and then loosely by DFT, which in a few left the potential's cell as it was.", "In our tests the cohesive energies of 22 transition metals missed by 0.4 eV per atom on average, and a compound carries its elements' errors in proportion.", "The states at the Fermi level are averaged over about 0.1 eV.", "A label such as Cu1 counts that element's sites, in the structure's order.", "The formation energy is relative to fcc Ca, fcc Cu and α-Ga."], "structure": {"cell": {"a": 9.641, "b": 8.124, "c": 5.101}, "sites": [["Ca", "4c", 0, 0.1861, 0.25], ["Cu", "4c", 0, 0.5656, 0.25], ["Cu", "8g", 0.1892, 0.7679, 0.25], ["Ga", "8e", 0.2816, 0, 0]], "relaxed_in": "r²SCAN", "before_relaxation": {"source": "a calculated one from the Alexandria database", "space_group": "Cmcm", "cell": {"a": 9.678, "b": 8.166, "c": 5.23}, "sites": [["Ca", "4c", 0, 0.1834, 0.25], ["Cu", "4c", 0, 0.5606, 0.25], ["Cu", "8g", 0.1852, 0.7702, 0.25], ["Ga", "8e", 0.2808, 0, 0]]}}, "values": {"formation_energy_eV_per_atom": -0.255, "energy_above_hull_meV_per_atom": 45, "cohesive_energy_eV_per_atom": 3.5, "band_gap_eV": 0.0, "states_at_fermi_level_per_eV_per_atom": 0.34, "unenhanced_sommerfeld_coefficient_mJ_per_K2_per_mol_of_atoms": 0.81, "density_g_per_cm3": 6.15, "volume_Å3_per_atom": 16.65, "magnetic_order": "none", "dimensions_of_bonding": 3, "is_polar": false, "nearest_neighbours_Å": {"Cu–Ga": 2.44, "Cu–Cu": 2.45, "Ca–Cu": 3.07}, "neighbours": {"Ca": "11 Cu (9 at 3.07 to 3.25 and 2 at 3.86 Å), 8 Ga (4 at 3.36 and 4 at 3.54 Å) and 2 Ca at 3.96 Å", "Cu1": "4 Cu (2 at 2.45 and 2 at 2.76 Å), 4 Ga at 2.52 Å and 3 Ca (1 at 3.08 and 2 at 3.25 Å)", "Cu2": "4 Ga (2 at 2.44 and 2 at 2.54 Å), 3 Cu (1 at 2.45 and 2 at 2.82 Å) and 4 Ca (1 at 3.07, 2 at 3.16 and 1 at 3.86 Å) [2 more Cu at 3.65 to 3.85 Å]", "Ga": "6 Cu (2 at 2.44, 2 at 2.52 and 2 at 2.54 Å), 2 Ga at 2.55 Å and 2 Ca at 3.36 Å"}, "lowest_mixture_of_other_formulas": [{"formula": "CaGa2", "space_group": "P6_3/mmc", "share_of_atoms": 0.5, "formation_energy_eV_per_atom": -0.601, "structure_is_from": "the Materials Project"}, {"formula": "Cu", "share_of_atoms": 0.5}], "energy_above_that_mixture_meV_per_atom": 45}, "notes_on_the_results": {"notes": ["Another structure of this formula, one from Alexandria in space group P6/mmm, lies 28 meV per atom below the crystal. That structure has a formation energy of −0.284 eV per atom and 15.9 Å³ per atom, and is listed with 6 atoms in its primitive cell. On its own mesh of k-points, that structure's gap is zero in r²SCAN.", "No lower state came from starting with parallel spins."]}, "run_times": {"relaxation_and_ground_state": ["The learned potential PET-MAD, first guess at the structure, which DFT may not use (12 atoms): 11 s on 4 vCPUs (AMD EPYC).", "r²SCAN single point, 5 runs (12 atoms): from 12 s (48 k-points, spin-polarised) to 61 s (448 k-points) on 4 vCPUs, summing to 2.9 min.", "r²SCAN relaxation (12 atoms, 192 k-points, 5 steps): 11 s on 16 vCPUs (Intel Xeon).", "r²SCAN single point with band energies (12 atoms, 240 k-points, bands at 185 k-points): 34 s on 16 vCPUs (Intel Xeon).", "Together these used 24 vCPU-minutes."]}}